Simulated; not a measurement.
{"formula": "CuGeO3", "space_group": "Pmma", "property": "refractive index and optical absorption", "method": {"name": "r²SCAN+rVV10 by independent particles, moved to HSE06's gap, without excitons, local fields, phonons or spin–orbit coupling", "program": "our DFT code", "known_error": "We have no test on magnets, and in our tests on 54 other crystals with direct gaps over 1.2 eV, it missed the refractive index measured below the gap by 3% on average."}, "notes": ["In a magnet one shift for all transitions is crude, and those within an ion's own shell, which colour many such crystals, are missing.", "The onsets share the error of HSE06's gap. In our tests on nine magnetic oxides of copper, HSE06's gap was always wider than the measured one, by 1.4 eV on average.", "The remaining notes are on the crystal's structure and ground state.", "Without a U, the gap in r²SCAN+rVV10 of a compound with moments on an open d shell can be several times too narrow.", "r²SCAN+rVV10 can choose the wrong magnetic order, or give one to a crystal that really has none."], "structure": {"cell": {"a": 8.23, "b": 2.947, "c": 4.819}, "sites": [["Cu", "2a", 0, 0, 0], ["Ge", "2f", 0.25, 0.5, 0.4337], ["O", "2e", 0.25, 0, 0.6403], ["O", "4j", 0.0776, 0.5, 0.2222]], "relaxed_in": "r²SCAN+rVV10", "starting_structure": "a calculated one from the Materials Project"}, "values": {"refractive_index_at_long_wavelengths": 1.89, "electronic_permittivity": 3.58, "refractive_index_at_589_nm": 1.94, "refractive_index_at_589_nm_by_polarisation": {"along a": 1.86, "along b": 2.04, "along c": 1.91}, "birefringence_at_long_wavelengths": 0.156, "birefringence_at_589_nm": 0.182, "abbe_number": 24, "onset_of_direct_absorption_at_1_per_μm_eV": 3.91, "onset_above_band_gap_eV": 0.03, "onset_of_direct_absorption_at_10_per_μm_eV": 3.94, "direct_absorption_at_589_nm_per_μm": 0, "efficiency_of_an_ideal_solar_cell_0.5_μm_thick_by_direct_absorption_percent": 0.1}, "measured": ["The measured optical gap is about 3.5 eV, at an unstated temperature, from the absorption edge, taken here to be of the form with space group Pmma (quoted by Otto, arXiv:1705.00526, 2017).", "A measured optical gap includes the effect of vibrations, which usually narrow it, by as much as 1 eV in the widest gaps. The exciton's binding lowers it too, and only some calculations include that. It can lie above a calculated one where the gap is indirect or forbidden, or where it is read from a Tauc plot, which depends on the kind of transition that is assumed.", "Measured: electronic permittivity 3 (along y, axis labelled y in source).", "Measured: electronic permittivity 3.5 (along x).", "Measured: electronic permittivity 3.5 (along x, axis labelled x in source)."], "ground_state": {"method": "r²SCAN+rVV10", "program": "our DFT code", "energy_above_hull_meV_per_atom": 61, "magnetic_order": "antiferromagnetic"}, "notes_on_the_results": {"notes": ["Every transition is moved up by 1.91 eV, which makes the least direct gap 3.87 eV, as in HSE06. That is also its band gap.", "The transition across r²SCAN+rVV10's least direct gap is forbidden or nearly so: its Kane energy 2|p|²/m is under 0.01 eV. No transition at that point up to 3.0 eV higher has a mean Kane energy of 1 eV. But absorption is strong just above that gap, so the transition across the least direct gap doesn't describe the edge.", "The polarisations' onsets lie close together: their spread, from where one reaches 1 per μm to where all do, is 0.02 eV.", "Up to 11 eV, the mean ε₂, smoothed by 0.1 eV, has peaks of 2.6 at 4.1 eV, 0.86 at 5.5 eV, 3.5 at 6.6 eV and 2.3 at 8.4 eV.", "The remaining notes are on the crystal's structure and ground state.", "The crystal's relaxation began in space group Pmna with 20 atoms in the primitive cell, and ended within 0.03 Å of the higher symmetry of space group Pmma.", "An estimate puts this formula's other structure higher. It rests on a stored DFT result in VASP's r²SCAN+rVV10, shifted by a fit to the scale of our DFT code's r²SCAN+rVV10. Only the shift depends on a structure that a learned potential relaxed."]}, "run_times": {"this_property": ["Our DFT code, HSE06 single point with band energies (20 atoms, 32 k-points, bands at 3 k-points, spin-polarised): 43 s on 16 vCPUs (AMD EPYC).", "Our DFT code, r²SCAN+rVV10 single point with independent-particle optics, 2 runs (20 atoms, 180 k-points, spin-polarised): 26 s (1 k-point for the optics, 28 empty bands) and 6.3 min (54 empty bands, k·p interpolation between the k-points) on 16 vCPUs (AMD EPYC).", "Together these used 2.0 vCPU-hours."]}}